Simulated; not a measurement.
{"about": "The threshold displacement energy is the least kinetic energy that one atom of a crystal has to be given for a defect to be left behind. It decides which ions and electrons damage the crystal in plasma etching, ion implantation and electron microscopy, and it depends strongly on the direction of the kick.", "case": "Si, bonded to 4 O, in SiO2 (α-quartz structure), kicked in one direction (about 3° off [1 1 −2 0], 56° from pointing at a bonded neighbour)", "series": ["Displacing Si, bonded to 4 O, in SiO2 (α-quartz structure), as the kick's direction (indexed in hexagonal axes) changes", "Displacing an atom A, bonded to 4 X, in crystals AX2 of the α-quartz structure, with the kick's direction fixed (about 3° off [1 1 −2 0], 56° from pointing at a bonded neighbour), as the crystal changes"], "method": "Born–Oppenheimer molecular dynamics in r²SCAN, in VASP (plane waves to 400 eV, the PAW files Si_GW, O_GW_new, the Γ point alone, no spin, and Gaussian smearing of 0.1 eV), in a cell of 180 atoms at the lattice constants of r²SCAN. One atom of the relaxed crystal is given the kick, and our own velocity Verlet integrator moves the atoms on VASP's forces. Friction on the half of the atoms that lie farthest from the kick stands in for the rest of the crystal. A trajectory ends once every atom is back on a site of its own element, though not necessarily its first one, or once the damage has stopped changing. What is left is then relaxed, and counts as damage if an atom is still out of place and the cell lies over 0.5 eV above the perfect one. The kick is raised in strides of 20%, or more while no atom gets far, and the first stride that leaves damage is halved. Where an atom first went over 1.8 bonds and came back, at under two thirds of the threshold, the kicks 9.5% on either side are tried too.", "limits": "The nuclei are classical and start at rest, with no thermal or zero-point motion, which would blur the threshold. The electrons stay in their lowest state without spin, so excited states and doping play no part. The cell as a whole is neutral, though a vacancy and an interstitial in it can take opposite charges. Damage counts as lasting if it's still there at the end, however small the barrier to its healing, so much of it may not survive at room temperature. A stronger kick doesn't always leave more damage, and a narrow window of damage can be missed between the kicks that were tried, or below them.", "tests_of_the_method": "The cell's size, the friction and the rules for ending a trajectory were tested without DFT, on 180 thresholds in eight classical models of Si, diamond, SiC, GaN, CdTe, quartz and MgO, against longer runs in cells of about 4,000 atoms with no friction, and with the damage relaxed in both. Of the thresholds for any damage, 60% were the same and 86% within 20%, but 8% differed by over a factor of 1.5, and those for a vacancy and an interstitial did about as well. In the same models a search in steps of 9.5% found a lower window of damage in a tenth of the cases, a median 30% lower. The PAW files' errors at short range are from two free atoms' energy in r²SCAN, in VASP at 400 eV, less that with all electrons, in PySCF. Of 24 relaxed vacancy–interstitial pairs that were drawn at random (in Al2O3, AlN, GaAs, Ge, MgO, Si3N4, SiC, SiGe, SiO2), and run for 0.5 ps at about 250 K, 24 lasted. ", "lab_check": "In oxides this method missed its check against measurements. It sets r²SCAN's least threshold for a vacancy and an interstitial, over 10 to 16 directions, against one study's least threshold for each atom, as measured by irradiation with electrons: Al in Al2O3, 16.4 against 18 eV (−9%, Radiation Effects 74, 181 (1983)); O in Al2O3, 21.6 against 76 eV (−72%, Radiation Effects 74, 181 (1983)); O in MgO, 19.7 against 49 eV (−60%, J. Chem. Phys. 90, 807 (1989)). Other measurements for O in Al2O3 run from 40 to 90 eV. The median error is 60%, against a pass mark of 25%. Of the 3 pairs whose measured values differ by a factor of 1.5 or more, 3 are in the right order, against a mark of 80%, and the error in their log ratios is 81% of those ratios' size, against a mark of 50%. That is 3 of the 6 atoms that were planned, and the rest were left out for their cost and their little use in chips. Our damage may be among any element and has to last only a picosecond or less, whereas a measurement is put down to one element, and sees only defects that last far longer. The cause of the miss isn't known. These lowest pairs were each run for 0.5 ps at about 280 K and at 890 K. That of O in Al2O3 healed in one of its two runs, but the next lowest, at 23.7 eV, lasted, as did the other two.", "crystal_in_r²SCAN": {"name": "SiO2 (α-quartz structure)", "axes_in_which_directions_are_indexed_Å": {"a": [4.908, 0.0, 0.0], "b": [-2.454, 4.25, 0.0], "c": [0.0, 0.0, 5.402]}, "volume_per_atom_Å³": 12.52, "masses_Da": {"Si": 28.08, "O": 16.0}, "shortest_distance_between_the_supercell's_images_Å": 14.1, "the_struck_atom's_bonds_Å": {"O": [1.62, 1.62, 1.62, 1.62]}, "the_struck_atom's_Bader_charge": 3.23, "mean_Bader_charges": {"Si": 3.23, "O": -1.62}}, "direction": {"name": "about 3° off [1 1 −2 0], 56° from pointing at a bonded neighbour", "unit_vector": [0.502, 0.863, 0.052], "atoms_near_its_line": [{"element": "O", "ahead_Å": 0.56, "aside_Å": 1.52}, {"element": "O", "ahead_Å": 0.92, "aside_Å": 1.33}, {"element": "O", "ahead_Å": 3.4, "aside_Å": 0.84}, {"element": "Si", "ahead_Å": 4.9, "aside_Å": 0.26}, {"element": "O", "ahead_Å": 4.93, "aside_Å": 1.43}]}, "threshold_displacement_energy_in_r²SCAN": {"for_any_lasting_damage": {"eV": 34.2, "between_eV": [32.6, 35.7]}, "for_a_vacancy_and_an_interstitial": {"eV": 41.0, "between_eV": [39.1, 42.8]}, "about": "Each is the middle of the two kicks that it lies between. The second needs an empty site: one that is left over when as many sites as possible are each given an atom of their own, within 0.8 of their shortest bond, or 0.65 for an atom of another element that has a nearer site. In this open network, an atom with up to four neighbours also fills its first site while it keeps half of them, and has no bond to its own element. And a left-over site with up to four neighbours counts as empty only if the changes in all the atoms' coordination numbers, taken without sign and with 2 more for each bond between anions, add up to more than its own number of neighbours. Otherwise the network is taken to have only switched bonds. The second is usually sought up to three times the first, or 153 eV. The first also counts switched bonds and swapped atoms, if they cost over 0.5 eV. Either counts damage among any of the crystal's elements, and not only the struck one."}, "kicks_tried_in_r²SCAN": [{"kick_eV": 11.9, "outcome": "no damage: the crystal healed", "farthest_move_of_the_struck_atom_Å": 1.56, "most_kinetic_energy_of_another_atom_eV": 3.0, "fs": 123, "steps": 46, "drift_in_energy_as_percent_of_the_kick": 3.1}, {"kick_eV": 14.3, "outcome": "no damage: the crystal healed", "farthest_move_of_the_struck_atom_Å": 1.86, "most_kinetic_energy_of_another_atom_eV": 2.7, "fs": 150, "steps": 56, "drift_in_energy_as_percent_of_the_kick": 2.2}, {"kick_eV": 17.2, "outcome": "no damage: the crystal healed", "farthest_move_of_the_struck_atom_Å": 2.03, "most_kinetic_energy_of_another_atom_eV": 2.7, "fs": 151, "steps": 59, "drift_in_energy_as_percent_of_the_kick": 2.0}, {"kick_eV": 20.6, "outcome": "no damage: the crystal healed", "farthest_move_of_the_struck_atom_Å": 2.31, "most_kinetic_energy_of_another_atom_eV": 2.6, "fs": 136, "steps": 63, "drift_in_energy_as_percent_of_the_kick": 0.8}, {"kick_eV": 24.8, "outcome": "no damage: the crystal healed", "farthest_move_of_the_struck_atom_Å": 2.72, "most_kinetic_energy_of_another_atom_eV": 2.9, "fs": 141, "steps": 69, "drift_in_energy_as_percent_of_the_kick": 1.4}, {"kick_eV": 29.7, "outcome": "no damage: the crystal healed", "farthest_move_of_the_struck_atom_Å": 3.29, "most_kinetic_energy_of_another_atom_eV": 3.6, "fs": 166, "steps": 84, "drift_in_energy_as_percent_of_the_kick": 0.8}, {"kick_eV": 32.6, "outcome": "no damage: the crystal healed", "farthest_move_of_the_struck_atom_Å": 3.67, "most_kinetic_energy_of_another_atom_eV": 2.4, "fs": 232, "steps": 105, "drift_in_energy_as_percent_of_the_kick": 0.7}, {"kick_eV": 35.7, "outcome": "damage with no empty site (atoms between sites or sharing one: 1 O and 2 Si; atoms that are shifted, but keep their neighbours: 3 O)", "farthest_move_of_the_struck_atom_Å": 4.18, "most_kinetic_energy_of_another_atom_eV": 2.5, "stored_energy_eV": 6.78, "fs": 481, "steps": 177, "drift_in_energy_as_percent_of_the_kick": 1.4}, {"kick_eV": 39.1, "outcome": "damage with no empty site (atoms between sites or sharing one: 7 O and 3 Si; atoms that are shifted, but keep their neighbours: 3 O)", "farthest_move_of_the_struck_atom_Å": 5.78, "most_kinetic_energy_of_another_atom_eV": 1.2, "stored_energy_eV": 9.45, "fs": 444, "steps": 160, "drift_in_energy_as_percent_of_the_kick": 0.3}, {"kick_eV": 42.8, "outcome": "damage (empty sites: 1 Si; atoms between sites or sharing one: 3 O and 1 Si; atoms that are shifted, but keep their neighbours: 1 Si)", "farthest_move_of_the_struck_atom_Å": 5.99, "most_kinetic_energy_of_another_atom_eV": 1.5, "stored_energy_eV": 16.54, "fs": 705, "steps": 238, "drift_in_energy_as_percent_of_the_kick": 1.0}], "course_of_the_weakest_damaging_kick_in_r²SCAN": {"kick_eV": 35.7, "columns": ["fs", "the struck atom's distance from its site, Å", "its kinetic energy, eV", "the cell's potential energy, eV"], "rows": [[3.59, 0.55, 31.05, 4.52], [5.06, 0.76, 28.59, 6.54], [7.37, 1.07, 25.97, 8.33], [11.52, 1.6, 22.11, 11.73], [16.96, 2.22, 16.35, 16.84], [24.45, 2.9, 9.89, 20.93], [37.46, 3.65, 3.17, 26.46], [54.99, 4.09, 0.53, 28.47], [83.77, 4.15, 0.31, 27.63], [124.93, 4.0, 0.08, 25.76], [185.52, 3.46, 0.84, 23.28], [277.55, 1.5, 1.56, 16.72], [415.09, 1.26, 0.14, 14.24]], "highest_potential_energy": {"eV": 28.54, "as_percent_of_the_kick": 80, "fs": 51.6, "the_struck_atom's_distance_from_its_site_Å": 4.04}, "most_kinetic_energy_of_another_atom": {"element": "Si", "eV": 2.53, "fs": 291.2}, "closest_approaches_Å": {"O–O": 2.14, "O–Si": 1.38, "Si–Si": 2.25}, "error_of_the_PAW_files_for_two_free_atoms_that_close_as_percent_of_the_kick": {"O–Si": 0.3}}, "what_it_leaves_in_r²SCAN": {"kick_eV": 35.7, "the_struck_atom_ends": "between sites, 1.5 Å from its start", "empty_sites": [], "atoms_out_of_place": 6, "those_atoms": [{"atom": "another O (number 158)", "moved_Å": 1.98, "nearest_site": "O", "from_that_site_Å": 1.88, "neighbours_Å": [["Si", 1.64], ["Si", 1.69]]}, {"atom": "the struck Si (number 0)", "moved_Å": 1.51, "nearest_site": "Si", "from_that_site_Å": 1.51, "neighbours_Å": [["O", 1.6], ["O", 1.61], ["O", 1.62], ["O", 1.69]]}, {"atom": "another Si (number 81)", "moved_Å": 1.45, "nearest_site": "Si", "from_that_site_Å": 1.45, "neighbours_Å": [["O", 1.58], ["O", 1.59], ["O", 1.6], ["O", 1.82]]}, {"atom": "another O (number 160)", "moved_Å": 1.01, "nearest_site": "O", "from_that_site_Å": 1.01, "neighbours_Å": [["Si", 1.6], ["Si", 1.6]], "note": "It keeps the neighbours that it started with."}, {"atom": "another O (number 156)", "moved_Å": 0.8, "nearest_site": "O", "from_that_site_Å": 0.8, "neighbours_Å": [["Si", 1.58], ["Si", 1.64]], "note": "It keeps the neighbours that it started with."}, {"atom": "another O (number 7)", "moved_Å": 0.75, "nearest_site": "O", "from_that_site_Å": 0.75, "neighbours_Å": [["Si", 1.6], ["Si", 1.61]], "note": "It keeps the neighbours that it started with."}], "atoms_that_took_a_like_atom's_site": 0, "stored_energy_eV": 6.78, "stored_as_percent_of_the_kick": 19}, "what_the_weakest_kick_that_empties_a_site_leaves_in_r²SCAN": {"kick_eV": 42.8, "the_struck_atom_ends": "between sites, 3.8 Å from its start", "empty_sites": [{"element": "Si", "from_the_struck_atom's_site_Å": 0.0}], "atoms_out_of_place": 5, "those_atoms": [{"atom": "the struck Si (number 0)", "moved_Å": 3.85, "nearest_site": "O", "from_that_site_Å": 1.62, "from_the_nearest_empty_site_or_its_periodic_image_Å": 3.85, "neighbours_Å": [["O", 1.77], ["O", 1.81], ["O", 1.95], ["Si", 2.69], ["Si", 2.7]]}, {"atom": "another O (number 7)", "moved_Å": 1.1, "nearest_site": "O", "from_that_site_Å": 1.1, "from_the_nearest_empty_site_or_its_periodic_image_Å": 2.0, "neighbours_Å": [["Si", 1.51]]}, {"atom": "another O (number 93)", "moved_Å": 1.05, "nearest_site": "O", "from_that_site_Å": 1.05, "from_the_nearest_empty_site_or_its_periodic_image_Å": 1.94, "neighbours_Å": [["O", 1.46], ["Si", 1.67]]}, {"atom": "another O (number 95)", "moved_Å": 0.88, "nearest_site": "O", "from_that_site_Å": 0.88, "from_the_nearest_empty_site_or_its_periodic_image_Å": 1.41, "neighbours_Å": [["O", 1.46], ["Si", 1.67]]}, {"atom": "another Si (number 119)", "moved_Å": 0.84, "nearest_site": "Si", "from_that_site_Å": 0.84, "from_the_nearest_empty_site_or_its_periodic_image_Å": 2.6, "neighbours_Å": [["O", 1.51], ["O", 1.62], ["O", 1.79], ["O", 1.8], ["Si", 2.69]], "note": "It keeps the neighbours that it started with."}], "atoms_that_took_a_like_atom's_site": 0, "stored_energy_eV": 16.54, "stored_as_percent_of_the_kick": 39}, "energies_by_method": {"about": "Single points in VASP, without spin, on the r²SCAN structures from the kick of 35.7 eV, each less the perfect cell's energy in the same method. They show how far the methods agree on the energies behind the threshold, and aren't thresholds themselves.", "potential_energy_of_its_highest_frame": {"r²SCAN": {"eV": 28.54}, "PBEsol": {"eV": 26.45, "percent_over_r²SCAN": -7.3}, "RPBE": {"eV": 26.35, "percent_over_r²SCAN": -7.7}, "HSE06": {"eV": 29.26, "percent_over_r²SCAN": 2.5}, "with_other_settings": {"r²SCAN on four k-points": {"eV": 28.54, "percent_over_r²SCAN": 0.0}, "r²SCAN at 900 eV, with the PAW files Si_GW, O_h_GW": {"eV": 28.64, "percent_over_r²SCAN": 0.3}}, "the_methods_agree_on_its_sign": true}, "energy_stored_in_the_relaxed_damage": {"r²SCAN": {"eV": 6.78}, "PBEsol": {"eV": 6.67, "percent_over_r²SCAN": -1.6}, "RPBE": {"eV": 7.13, "percent_over_r²SCAN": 5.1}, "HSE06": {"eV": 7.24, "percent_over_r²SCAN": 6.7}, "with_other_settings": {"r²SCAN on four k-points": {"eV": 6.78, "percent_over_r²SCAN": 0.0}, "r²SCAN at 900 eV, with the PAW files Si_GW, O_h_GW": {"eV": 7.01, "percent_over_r²SCAN": 3.4}}, "the_methods_agree_on_its_sign": true}, "spin": "In r²SCAN, a start from parallel moments on the atoms around the damage finds no lower state with spin."}, "projectiles_from_r²SCAN's_threshold_for_any_damage": {"about": "The least energy with which each could hand a free atom of this element 34.2 eV, in one head-on collision. These aren't a real ion's thresholds: it loses energy on its way in and pushes on several atoms at once, but in a compound can hand on more by way of another element's atom.", "ions_eV": {"H": 256.0, "He": 78.3, "B": 42.6, "F": 35.5, "Ar": 35.3, "As": 43.1, "Xe": 58.9}, "electron_keV": 331.0}, "doubts": ["Some of these results are doubtful; see the notes after them."], "structures": {"about": "Lengths are in Å, positions are Cartesian, and atoms are counted from 0.", "primitive_cell": {"symbols": ["Si", "Si", "Si", "O", "O", "O", "O", "O", "O"], "cell": [[4.9076, 0.0, 0.0], [-2.4538, 4.2501, 0.0], [0.0, 0.0, 5.4025]], "positions": [[2.2936, 0.0, 3.6016], [3.7608, 1.9863, 1.8008], [1.307, 2.2638, 0.0], [-1.0976, 3.095, 2.9776], [0.3223, 1.752, 1.1768], [0.7753, 3.6532, 4.7784], [3.2291, 0.5969, 2.4248], [1.3562, 1.1551, 4.2256], [2.7761, 2.4981, 0.624]]}, "struck_atom_of_the_primitive_cell": 0, "supercell_in_primitive_vectors": [[-1, -3, 1], [3, 1, -1], [0, 2, 2]], "struck_atom_of_the_supercell": {"number": 0, "starts_at": [7.2, -8.5, 9.005]}, "supercell_after_the_kick_of_35.7_eV": {"symbols": ["Si", "Si", "Si", "O", "O", "O", "O", "O", "O", "Si", "Si", "Si", "O", "O", "O", "O", "O", "O", "Si", "Si", "Si", "O", "O", "O", "O", "O", "O", "Si", "Si", "Si", "O", "O", "O", "O", "O", "O", "Si", "Si", "Si", "O", "O", "O", "O", "O", "O", "Si", "Si", "Si", "O", "O", "O", "O", "O", "O", "Si", "Si", "Si", "O", "O", "O", "O", "O", "O", "Si", "Si", "Si", "O", "O", "O", "O", "O", "O", "Si", "Si", "Si", "O", "O", "O", "O", "O", "O", "Si", "Si", "Si", "O", "O", "O", "O", "O", "O", "Si", "Si", "Si", "O", "O", "O", "O", "O", "O", "Si", "Si", "Si", "O", "O", "O", "O", "O", "O", "Si", "Si", "Si", "O", "O", "O", "O", "O", "O", "Si", "Si", "Si", "O", "O", "O", "O", "O", "O", "Si", "Si", "Si", "O", "O", "O", "O", "O", "O", "Si", "Si", "Si", "O", "O", "O", "O", "O", "O", "Si", "Si", "Si", "O", "O", "O", "O", "O", "O", "Si", "Si", "Si", "O", "O", "O", "O", "O", "O", "Si", "Si", "Si", "O", "O", "O", "O", "O", "O", "Si", "Si", "Si", "O", "O", "O", "O", "O", "O"], "cell": [[2.4538, -12.7503, 5.4025], [12.269, 4.2501, -5.4025], [-4.9076, 8.5002, 10.8049]], "positions": [[8.3, -7.56, 9.44], [8.63, -6.42, 6.89], [6.11, -6.42, 5.23], [4.0, -5.44, 8.44], [5.3, -6.79, 6.57], [5.7, -4.67, 10.38], [8.34, -7.69, 7.82], [6.86, -6.95, 9.83], [7.68, -6.26, 5.6], [4.82, -4.23, 9.1], [6.22, -2.23, 7.26], [3.79, -2.04, 5.36], [1.43, -1.17, 8.39], [2.81, -2.48, 6.57], [3.2, -0.6, 10.26], [5.83, -3.61, 7.96], [3.83, -3.04, 9.56], [5.32, -1.89, 5.99], [4.68, -4.22, 14.44], [6.22, -2.25, 12.61], [3.81, -1.99, 10.81], [1.44, -1.35, 13.78], [2.93, -2.64, 12.0], [3.18, -0.64, 15.68], [5.63, -3.58, 13.29], [3.69, -3.13, 15.1], [5.29, -1.73, 11.38], [2.3, -0.08, 3.53], [3.68, 2.06, 2.0], [1.39, 2.37, -0.06], [-1.03, 3.05, 2.94], [0.28, 1.8, 0.98], [0.76, 3.51, 4.82], [3.08, 0.52, 2.28], [1.33, 0.97, 4.3], [2.79, 2.6, 0.67], [2.35, -0.01, 9.01], [3.75, 1.98, 7.26], [1.28, 2.12, 5.44], [-1.07, 3.11, 8.38], [0.24, 1.6, 6.6], [0.85, 3.74, 10.12], [3.39, 0.51, 7.86], [1.4, 1.18, 9.54], [2.66, 2.43, 6.18], [2.27, -0.14, 14.44], [3.66, 1.9, 12.64], [1.18, 2.27, 10.72], [-1.28, 3.2, 13.53], [-0.09, 1.82, 11.6], [0.63, 3.45, 15.42], [3.25, 0.51, 13.32], [1.15, 0.93, 14.9], [2.53, 2.39, 11.6], [-0.14, 4.29, 8.96], [1.35, 6.24, 7.17], [-1.07, 6.45, 5.36], [-3.58, 7.43, 8.34], [-2.12, 6.06, 6.54], [-1.77, 7.88, 10.25], [0.79, 4.86, 7.77], [-1.11, 5.44, 9.56], [0.39, 6.72, 5.96], [-0.26, 4.19, 14.29], [1.23, 6.27, 12.63], [-1.18, 6.49, 10.8], [-3.57, 7.22, 13.76], [-2.14, 5.88, 11.96], [-1.58, 7.83, 15.47], [0.75, 4.85, 13.22], [-1.13, 5.31, 15.04], [0.31, 6.71, 11.39], [9.65, -4.26, 3.52], [11.1, -2.26, 1.72], [8.59, -1.94, 0.08], [6.08, -1.12, 3.01], [7.67, -2.37, 1.34], [7.88, -0.7, 4.88], [10.46, -3.64, 2.28], [8.71, -3.16, 4.29], [10.1, -1.67, 0.6], [8.81, -3.59, 8.02], [11.14, -2.09, 7.1], [8.73, -1.96, 5.36], [6.35, -1.02, 8.29], [7.9, -2.57, 6.81], [8.1, -0.57, 10.27], [10.35, -3.43, 7.6], [8.49, -3.01, 9.47], [10.18, -1.55, 5.89], [7.06, 0.0, 3.63], [8.66, 1.85, 1.81], [6.11, 2.2, 0.12], [3.67, 2.96, 3.26], [5.15, 1.73, 1.3], [6.1, 3.82, 4.82], [8.13, 0.47, 2.5], [6.21, 1.21, 4.24], [7.63, 2.38, 0.68], [7.29, 0.09, 9.03], [8.76, 2.01, 7.24], [6.25, 2.34, 5.4], [3.71, 3.0, 8.53], [5.2, 1.96, 6.57], [5.6, 3.68, 10.26], [8.37, 0.6, 7.95], [6.31, 1.23, 9.58], [7.73, 2.29, 6.06], [7.28, 0.01, 14.39], [8.7, 1.96, 12.56], [6.14, 2.27, 10.82], [3.81, 3.05, 13.78], [5.07, 1.67, 11.88], [5.82, 3.75, 15.42], [8.28, 0.54, 13.23], [6.37, 1.22, 14.95], [7.56, 2.48, 11.53], [4.57, 4.22, 9.14], [6.13, 6.25, 7.53], [3.91, 6.74, 5.63], [1.35, 7.36, 8.35], [2.83, 6.0, 6.57], [3.17, 7.92, 10.21], [5.39, 4.88, 7.93], [3.62, 5.35, 9.81], [5.21, 7.12, 6.52], [14.63, -4.34, 3.63], [16.13, -2.31, 1.87], [13.65, -1.94, 0.05], [11.2, -1.24, 2.97], [12.58, -2.49, 1.13], [13.21, -0.68, 4.65], [15.58, -3.68, 2.51], [13.65, -3.22, 4.25], [15.11, -1.78, 0.73], [12.16, -0.09, 3.58], [13.6, 1.99, 1.8], [11.12, 2.25, 0.03], [8.8, 2.93, 3.01], [10.12, 1.64, 1.16], [11.07, 3.43, 4.43], [13.02, 0.61, 2.4], [11.16, 0.89, 4.37], [12.58, 2.53, 0.66], [12.15, 0.02, 9.01], [13.72, 1.8, 7.2], [11.29, 2.15, 5.38], [8.7, 3.13, 8.41], [10.24, 1.94, 6.59], [10.68, 3.76, 10.07], [13.18, 0.41, 7.82], [11.29, 1.28, 9.53], [12.77, 2.3, 5.99], [9.79, 4.02, 3.65], [11.08, 6.25, 1.81], [8.77, 6.62, -0.11], [5.87, 7.68, 2.37], [7.71, 6.23, 1.04], [7.06, 6.28, 4.45], [10.32, 4.98, 2.47], [8.95, 4.66, 4.85], [10.2, 6.85, 0.59], [9.66, 4.33, 8.95], [10.78, 6.36, 6.95], [8.29, 5.96, 5.49], [6.38, 7.2, 8.8], [7.54, 5.76, 6.91], [8.33, 8.02, 10.29], [10.39, 4.95, 7.65], [8.78, 5.49, 9.65], [9.6, 6.87, 5.9], [7.3, 8.49, 9.13], [8.65, 10.37, 7.17], [6.17, 10.73, 5.38], [3.86, 11.64, 8.34], [5.22, 10.18, 6.56], [5.66, 12.14, 10.24], [8.09, 8.99, 7.81], [6.33, 9.67, 9.64], [7.68, 10.8, 5.93]]}}, "notes_on_the_results": {"doubts": ["At 39.1 eV a site of Si is left over, but counts as switched bonds since nearly every atom keeps its usual number of neighbours, so the threshold for a vacancy may rest on our rule for an empty site."]}, "run_times": ["r²SCAN relaxation of the crystal's own cell in VASP (9 atoms): 445 s on 16 vCPUs (AMD EPYC).", "r²SCAN relaxation in VASP (180 atoms): 1,150 s on 32 vCPUs (AMD EPYC).", "a leg of a r²SCAN trajectory in VASP, 38 runs (180 atoms): 1,002 to 8,640 s each on 32 vCPUs (AMD EPYC, Intel Xeon).", "r²SCAN relaxation after a trajectory, in VASP, 4 runs (180 atoms): 713 to 5,463 s each on 32 vCPUs (AMD EPYC, Intel Xeon).", "single points in VASP (r²SCAN, PBEsol, RPBE), 3 runs (180 atoms): 288 to 455 s each on 32 vCPUs (AMD EPYC, Intel Xeon).", "single point in VASP (r²SCAN), 7 runs (180 atoms): 278 to 1,050 s each on 32 vCPUs (AMD EPYC, Intel Xeon).", "single points in VASP (r²SCAN, HSE06), 3 runs (180 atoms): 1,228 to 1,849 s each on 32 vCPUs (AMD EPYC, Intel Xeon).", "r²SCAN single point in VASP, with Bader's charges by critic2 (180 atoms): 228 s on 32 vCPUs (Intel Xeon)."]}